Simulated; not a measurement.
{"formula": "Ba2CaZn2", "space_group": "P4/mbm", "property": "magnetic ground state among collinear orders", "method": {"name": "r²SCAN", "program": "dft", "known_error": "On metals with no moment on V to Ni or in an f shell in our tests, it told rightly whether a magnet has a net moment or is an antiferromagnet in 4 of 7, gave moments to 7 of 18 that have no magnetic order, and made weak magnets' moments several times too large. Its competing phases and elements may have used any of our builds. Put on one zero, their energies agreed within 0.13 meV per atom in nine of ten, but about one magnetic run in fifty ended in another state."}, "notes": ["The moments are spins alone, and a site's is that within a sphere whose radius is about 0.4 of its atom's shortest bond."], "caution": "Some of these results are doubtful; see the notes after them.", "structure": {"cell": {"a": 9.17, "c": 4.385}, "sites": [["Ba", "4g", 0.1547, 0.6547, 0], ["Ca", "2b", 0, 0, 0.5], ["Zn", "4h", 0.3623, 0.8623, 0.5]], "relaxed_in": "r²SCAN", "starting_structure": "a calculated one from the Alexandria database"}, "values": {"magnetic_order": "antiferromagnetic", "kind_of_order_is_decided_in_this_method": true, "net_moment_μB_per_formula_unit": 0.0, "site_moments_μB": {"Ca": [0.11, -0.11], "Zn": [0.13, -0.13]}, "list_of_orders": [{"order": "the ground state's order (spins opposed in none of the Zn–Zn pairs at 3.58 Å, all at 4.43 Å and none at 5.01 Å)", "energy_meV_per_magnetic_atom": -4.6}, {"order": "parallel spins", "energy_meV_per_magnetic_atom": 0}, {"order": "spins opposed in half of the Zn–Zn pairs at 3.58 Å, none at 4.43 Å and 1/4 at 5.01 Å", "energy_meV_per_magnetic_atom": 5.1}, {"order": "spins opposed in none of the Zn–Zn pairs at 3.58 Å, none at 4.43 Å and half at 5.01 Å", "energy_meV_per_magnetic_atom": 8.6}]}, "ground_state": {"method": "r²SCAN", "program": "dft", "energy_above_hull_meV_per_atom": null}, "notes_on_the_results": {"notes": ["By their coarse meshes of k-points, the list's energies can be several meV off.", "Spins are parallel out to 3.57 Å, and opposed in all of the Zn–Zn pairs at 4.39 Å and in none at 5.03 Å. Each spin is spread over several atoms or lies between them. The spin density's absolute value adds up to 0.96 μB per formula unit, and the moments within atomic spheres, without their signs, to 0.36. The state that counts as parallel spins has a net moment of 0.78 μB per formula unit, though part of that state's own spin density is opposed, so that its absolute value adds up to 1.31. DFT often gives a metal weak moments that the real one lacks, so this one's may not be real.", "This is the lowest state found from 13 collinear starts. The list's distances and energies, per Zn, are from rougher runs with fewer k-points, on the structure relaxed from parallel spins. With the two compared states relaxed and with the full k-points, this state lies 5.4 meV per Zn below parallel spins. Most of the moment lies outside the spheres of the atoms that count as magnetic, so these energies aren't couplings between those atoms' spins. The list leaves out the starts that lost their opposed spins, or that were compared only on other k-points. On the structure relaxed from parallel spins, this order lies 4.6 meV per Zn below them with the full k-points, and 2.9 below them with a finer mesh."]}}